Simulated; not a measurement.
{"fragment": "HfI3", "formula": "HfI3", "face": "HfSi(210)", "about": "Part of a network of reactions for the thermal atomic layer deposition of HfSi on itself. The slab was cut from the crystal at rev-vdW-DF2's lattice (a = 6.878, b = 3.778, c = 5.234 Å), and is 6.0 Å thick, with its lowest 42% of atoms held and Si outermost. In rev-vdW-DF2 it had the lowest surface energy of 39 endings of 9 low-index faces that aren't polar, each in its smallest cell, at chemical potentials midway between those of the film's equilibria with its two neighbouring solids. In rev-vdW-DF2's tests of this slab with Cl, CO and an adatom, a finer k-mesh than the energies' moved an energy of adsorption by up to 0.004 eV (0.2%), a wider cell (where the site was the same) by 0.009 eV (0.5%), and more held layers by 0.07 eV (4.1%), where the percentages are of those energies' mean size.", "method": "Plane-wave PAW DFT. rev-vdW-DF2 made the structures and vibrations, from starts that learned potentials proposed, and r²SCAN+rVV10, optB88-vdW and RPBE are single points on those structures. optB88-vdW is close kin to rev-vdW-DF2, so their agreement shows little, and RPBE has no dispersion, so it binds large fragments too weakly. A star marks what is adsorbed. Each fragment is alone in its cell on a clean face, where a film that grows is crowded and rough. Energies are electronic, with no zero-point energy unless they say so. The slab is Hf24Si24, with its lowest 20 atoms held, in a cell of 1.07 nm² by 22.5 Å, with a dipole correction. Its k-mesh is 2×2 shifted for structures and 3×3 for energies, which are extrapolated from a Gaussian smearing of 0.2 eV. Each energy had a search for lower electronic states. rev-vdW-DF2's also tested for a magnet, and the other methods have spin only where it found one. Free molecules and solids were relaxed in rev-vdW-DF2 too, in cells and meshes of their own, and each method has one cutoff for them and the slab. Atoms count as bonded within 1.22 times the sum of their covalent radii plus 0.1 Å, and hollows of different stacking aren't told apart. Wavenumbers are with the slab held still, so by the reduced mass the stretch of a bond to one of its atoms is too low, by up to about half where that atom is much the lighter.", "search": "The learned potential PET-MAD relaxed 112 starts, which were made by docking it at random sites. It then tried 64 changes to the lowest. Another learned potential relaxed 144 more starts. DFT relaxed 5 of the proposed structures.", "known_errors": ["Against 9 binding energies of H, O and small molecules on Ru, Rh and Ir, derived from measurements, the mean absolute error was 0.33 eV (29% of the mean size) in rev-vdW-DF2, 0.49 (43%) in r²SCAN+rVV10, 0.33 (29%) in optB88-vdW and 0.29 (25%) in RPBE. In rev-vdW-DF2, all of them were too strong. RPBE's error is mostly that of NH₃ and two alkanes, which it binds too weakly or not at all. In rev-vdW-DF2, 7 differences between them of over 0.2 eV (0.61 on average) were 25% off, and 100% had the right sign. So rev-vdW-DF2 missed our pass mark (0.2 eV and 25%, with differences under 50% off and 85% right in sign). Trends between faces are barely tested. No measured case had a halogen, a precursor or a large ligand, or was on Mo or a compound.", "In all 26 whole reactions that were checked against tabulated enthalpies (of metal halides, carbonyls and RuO₄), all four methods put the way from the gaseous precursor to the film too far uphill, by a mean 1.6 to 1.9 eV a molecule (47% to 57% of the mean size). Their spread doesn't show this error, and how it's shared among the steps is unknown.", "A random 75 early fragments were searched again, about three times as hard and from another seed. In rev-vdW-DF2 that found a state over 0.1 eV lower (3% of a mean formation energy) in 6 of them, by at most 0.8 eV. The larger ones among them had had about 50 to 65 starts on PET-MAD, where later ones have 112."], "adsorption_energy_eV": {"reaction": "HfI3(g) → HfI3*", "unpaired_electrons_in_the_gas": 1, "rev-vdW-DF2": -4.46, "r²SCAN+rVV10": -4.55, "optB88-vdW": -4.39, "RPBE": -2.81, "range": "1.74 eV, 43% of their mean size (0.16 eV without RPBE)", "signs": "agree"}, "formation_energy_eV": {"reaction": "Hf(solid) + 3 HI(g) → HfI3* + 1.5 H2(g)", "rev-vdW-DF2": -6.53, "r²SCAN+rVV10": -6.94, "optB88-vdW": -6.68, "RPBE": -5.13, "range": "1.81 eV, 29% of their mean size (0.41 eV without RPBE)", "signs": "agree"}, "desorption": {"about": "Whole, by detailed balance with an ideal gas, assuming that every collision sticks with no barrier, on 15 sites a nm². It may react sooner. The adsorbate's atoms vibrate harmonically on a rigid slab, with imaginary modes and those under 50 cm⁻¹ raised to that, which understates the entropy of what is loosely bound.", "°C": [200, 300, 400], "rev-vdW-DF2_zero_point_change_on_adsorbing_eV": 0.02, "free_energy_of_adsorption_at_10_Pa_eV": {"rev-vdW-DF2": [-3.01, -2.73, -2.44], "r²SCAN+rVV10": [-3.1, -2.81, -2.53], "optB88-vdW": [-2.94, -2.66, -2.37], "RPBE": [-1.36, -1.08, -0.79]}, "log10_rate_constant_per_s": {"rev-vdW-DF2": [-28.6, -20.5, -14.8], "r²SCAN+rVV10": [-29.5, -21.3, -15.5], "optB88-vdW": [-27.8, -19.9, -14.3], "RPBE": [-11.0, -6.0, -2.5], "range": [18.5, 15.3, 13.0], "range_without_RPBE": [1.7, 1.4, 1.2]}}, "in_rev-vdW-DF2": {"bonded": "Hf to 3 Hf and 2 Si; I to 1 Hf (×3)", "bonds_to_the_slab_Å": {"Hf1–Si(s)": [2.63, 2.64], "Hf1–Hf(s)": [3.34, 3.46, 3.47], "I2–Hf(s)": [2.99], "I3–Hf(s)": [3.04], "I4–Hf(s)": [3.2]}, "own_bonds_Å": {"Hf1–I2": 2.82, "Hf1–I3": 2.79, "Hf1–I4": 2.84}, "bader_charge_e": -0.16, "bader_charges_e": {"Hf1": 1.5, "I2": -0.55, "I3": -0.55, "I4": -0.55}, "work_function_eV": {"clean": 4.4, "with_it": 4.27}, "d_band_centre_of_the_bonded_atoms_when_clean_eV": 1.4, "largest_move_of_a_slab_atom_Å": 0.22, "wavenumbers_cm-1": "29 32 39 42 53 61 75 81 109 140 156 167", "poses_and_their_eV_above_it_on_the_structures_mesh": [["Hf to 3 Hf and 2 Si; I to 1 Hf (×3)", 0.0], ["Hf to 3 Hf and 1 Si; I to 1 Hf (×3)", 0.26], ["Hf to 3 Hf and 2 Si; I to 1 Hf (×3)", 0.3]], "structure_Å": "Hf1 0.00 0.00 1.65; I2 -0.06 2.63 2.68; I3 2.14 -1.45 2.70; I4 -2.73 -0.46 2.27; Si(s) 0.46 0.32 -0.92; Hf(s) -2.24 0.31 -0.80; Hf(s) 2.27 -1.74 -0.32; Hf(s) -0.12 2.85 -0.31; Si(s) -0.47 -1.88 -0.14"}, "run_times": ["a search for a fragment's poses with the learned potential PET-MAD (52 atoms): 250 s on 16 vCPUs (Intel Xeon).", "relaxations with a learned potential, and not DFT (52 atoms): 13 s on one shared H100.", "rev-vdW-DF2 relaxation of a slab, 6 runs (48 to 52 atoms): 69 to 182 s each on 16 vCPUs (AMD EPYC, Intel Xeon).", "rev-vdW-DF2 single point on a slab, with a search for lower electronic states, 3 runs (48 to 52 atoms): 25 to 248 s each on 16 vCPUs (AMD EPYC, Intel Xeon).", "r²SCAN+rVV10 single point on a slab, with a search for lower electronic states, 2 runs (48 to 52 atoms): 90 to 135 s each on 16 vCPUs (AMD EPYC, Intel Xeon).", "optB88-vdW single point on a slab, with a search for lower electronic states, 2 runs (48 to 52 atoms): 46 to 50 s each on 16 vCPUs (AMD EPYC).", "RPBE single point on a slab, with a search for lower electronic states, 2 runs (48 to 52 atoms): 24 to 34 s each on 16 vCPUs (AMD EPYC, Intel Xeon).", "rev-vdW-DF2 force constants of an adsorbate by finite differences in the DFT code (52 atoms): 450 s on 16 vCPUs (Intel Xeon)."]}